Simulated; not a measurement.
{"formula": "Ba5RhAu2O", "space_group": "Cmc2_1", "property": "plasma frequency and Fermi velocity", "method": {"name": "r²SCAN", "program": "The DFT code and BoltzTraP2 26.3.1", "known_error": "In our tests on 28 metals, its plasma frequencies missed the measured ones by 13% in the median and were mostly too high, most of all in the magnets Fe and FeSn, at 1.7 and 2.6 times the measured."}, "notes": ["BoltzTraP2 interpolated the bands from 460 irreducible k-points. The sums over the Fermi surface are at 300 K, without spin–orbit coupling. The plasma frequency is Drude's, unscreened. All electrons are taken to have one mean free path λ, which isn't calculated. Correlations that make electrons heavier are left out."], "values": {"plasma_frequency_eV": 1.93, "rms_fermi_velocity_1e5_m_per_s": 3.06, "resistivity_times_mean_free_path_1e-16_ohm_m2": 42.9, "lowest_plasma_frequency_eV": 1.44, "highest_plasma_frequency_eV": 2.42, "resistivity_times_mean_free_path_along_best_axis_1e-16_ohm_m2": 28.1, "resistivity_times_mean_free_path_along_worst_axis_1e-16_ohm_m2": 66.1}, "structure": {"cell": {"a": 4.517, "b": 19.558, "c": 13.894}, "sites": [["Ba", "4a", 0, 0.0051, 0], ["Ba", "4a", 0, 0.1546, 0.2457], ["Ba", "4a", 0, 0.1792, 0.6158], ["Ba", "4a", 0, 0.2104, 0.9121], ["Ba", "4a", 0, 0.4612, 0.2359], ["Rh", "4a", 0, 0.2991, 0.2674], ["Au", "4a", 0, 0.3722, 0.5613], ["Au", "4a", 0, 0.3899, 0.9163], ["O", "4a", 0, 0.05, 0.6527]], "relaxed_in": "r²SCAN", "starting_structure": "a calculated one from the Alexandria database"}, "ground_state": {"method": "r²SCAN", "program": "dft", "energy_above_hull_meV_per_atom": 36, "magnetic_order": "none"}, "notes_on_the_results": {"notes": ["The plasma frequency is 2.42 eV along a, 1.81 along c and 1.44 along b, with a root mean square of 1.93. On their own k-mesh, these sums have 0.52 states per eV and atom at the Fermi level.", "The resistivity times λ is 28.1 × 10⁻¹⁶ Ω m² along a, 52.0 along c and 66.1 along b, with a harmonic mean of 42.9."]}, "run_times": {"this_property": ["r²SCAN single point with band energies, 7 runs (18 atoms, 80 k-points): from 23 s (bands at 28 k-points) to 2.2 min (bands at 320 k-points) on 16 vCPUs, summing to 11 min.", "BoltzTraP2, band interpolation and Boltzmann transport, 4 runs (18 atoms, 6 bands): from 2 s (28 irreducible k-points) to 3 s (460 irreducible k-points) on 4 vCPUs (Intel Xeon), summing to 9 s.", "Together these used 2.8 vCPU-hours."]}}